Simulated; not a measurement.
{"series": "Core levels after adsorption of compounds of W on bare CoSi₂(111), ending in a Si–Co–Si trilayer", "what_changes": "the ligands", "about": "These values are gathered from the members' own records, and the series may have further members that aren't given here. A pair of members is compared in the methods that have both. The methods disagree on it if two put it in opposite orders, each by more than any stated margin, and it's otherwise too close to tell if one is within that margin. Signs are counted likewise. A percentage is null where the mean size is within the margin. Agreement between methods doesn't show that they're right.", "quantities": [{"quantity": "W 4f7/2 binding energy from the Fermi level, in eV", "methods_and_checks": ["Plane-wave PAW DFT in VASP 6.6.1, as the difference of total energies with and without a core hole, corrected on a surface for the hole's periodic images. Each functional takes the same structure, which r²SCAN+rVV10 in our DFT code relaxed, mostly from a learned potential's proposal. Each element's binding energies are tied to one measured line, so the functionals' agreement on their size shows little, and it's their changes between members that test them. The runs have a frozen core, and on our test molecules r²SCAN's 2p shifts of Al, Si, P and S were on average 6 to 7% larger than all-electron PySCF's, by up to 0.6 eV, and some metals' were off by as large a share or more. A small shift whose initial- and final-state parts nearly cancel can be off by a larger one. A member with unlike atoms of an element gives the sort that its note names. Unless the quantity names an element, that atom can be of another element from one member to the next, as the one that binds comes first. Outside metals each face has its own zero, its vacuum level, so a change of binding energy between faces includes that of their potentials, and spectra wouldn't show it as it stands. Members can differ in their site and coverage, and their own records have the known errors."], "members": [{"member": "WOCl4", "note": "4f7/2 of W in WOCl4, bonded to O and 4 Cl, and to Si and Co of the surface; its own record has a doubt; its sort is unchecked against measurements", "r²SCAN": 32.41, "RPBE": 32.32, "PBEsol": 32.3}, {"member": "WCl5", "note": "4f7/2 of W in WCl5, bonded to 5 Cl, and to Co and 2 Si of the surface; its own record has a doubt; its sort is unchecked against measurements", "r²SCAN": 32.23, "RPBE": 32.2, "PBEsol": 32.15}, {"member": "W(CO)6", "note": "4f7/2 of W in W(CO)6, bonded to 6 C, and to Si of the surface; its own record has a doubt; its sort is unchecked against measurements", "r²SCAN": 31.4, "RPBE": 31.42, "PBEsol": 31.39}], "agreement": {"margin": 0.1, "all methods": {"on_each_member's_sign": {"agree": 3, "disagree": 0}, "on_each_pair's_order": {"agree": 3, "disagree": 0}}, "RPBE against r²SCAN": {"on_each_member's_sign": {"agree": 3, "disagree": 0}, "on_each_pair's_order": {"agree": 3, "disagree": 0}, "mean_difference": -0.0333, "mean_absolute_difference_as_percent_of_the_mean_size": 0.1, "mean_absolute_difference_in_changes_between_members_as_percent_of_their_mean_size": 10.9}, "PBEsol against r²SCAN": {"on_each_member's_sign": {"agree": 3, "disagree": 0}, "on_each_pair's_order": {"agree": 3, "disagree": 0}, "mean_difference": -0.0667, "mean_absolute_difference_as_percent_of_the_mean_size": 0.2, "mean_absolute_difference_in_changes_between_members_as_percent_of_their_mean_size": 9.9}}}, {"quantity": "Cl 2p3/2 binding energy from the Fermi level, in eV", "methods_and_checks": ["Plane-wave PAW DFT in VASP 6.6.1, as the difference of total energies with and without a core hole, corrected on a surface for the hole's periodic images. Each functional takes the same structure, which r²SCAN+rVV10 in our DFT code relaxed, mostly from a learned potential's proposal. Each element's binding energies are tied to one measured line, so the functionals' agreement on their size shows little, and it's their changes between members that test them. The runs have a frozen core, and on our test molecules r²SCAN's 2p shifts of Al, Si, P and S were on average 6 to 7% larger than all-electron PySCF's, by up to 0.6 eV, and some metals' were off by as large a share or more. A small shift whose initial- and final-state parts nearly cancel can be off by a larger one. A member with unlike atoms of an element gives the sort that its note names. Unless the quantity names an element, that atom can be of another element from one member to the next, as the one that binds comes first. Outside metals each face has its own zero, its vacuum level, so a change of binding energy between faces includes that of their potentials, and spectra wouldn't show it as it stands. Members can differ in their site and coverage, and their own records have the known errors."], "members": [{"member": "WOCl4", "note": "2p3/2 of Cl in WOCl4, bonded to W, and to Co and Si of the surface; its own record has a doubt; its sort is unchecked against measurements", "r²SCAN": 198.49, "RPBE": 198.53, "PBEsol": 198.6}, {"member": "WCl5", "note": "2p3/2 of Cl in WCl5, bonded to W, and to Si of the surface; its sort is unchecked against measurements", "r²SCAN": 198.94, "RPBE": 198.98, "PBEsol": 199.02}], "agreement": {"margin": 0.1, "all methods": {"on_each_member's_sign": {"agree": 2, "disagree": 0}, "on_each_pair's_order": {"agree": 1, "disagree": 0}}, "RPBE against r²SCAN": {"on_each_member's_sign": {"agree": 2, "disagree": 0}, "on_each_pair's_order": {"agree": 1, "disagree": 0}, "mean_difference": 0.04, "mean_absolute_difference_as_percent_of_the_mean_size": 0.0, "mean_absolute_difference_in_changes_between_members_as_percent_of_their_mean_size": 0.0}, "PBEsol against r²SCAN": {"on_each_member's_sign": {"agree": 2, "disagree": 0}, "on_each_pair's_order": {"agree": 1, "disagree": 0}, "mean_difference": 0.095, "mean_absolute_difference_as_percent_of_the_mean_size": 0.0, "mean_absolute_difference_in_changes_between_members_as_percent_of_their_mean_size": 6.7}}}, {"quantity": "O 1s binding energy from the Fermi level, in eV", "methods_and_checks": ["Plane-wave PAW DFT in VASP 6.6.1, as the difference of total energies with and without a core hole, corrected on a surface for the hole's periodic images. Each functional takes the same structure, which r²SCAN+rVV10 in our DFT code relaxed, mostly from a learned potential's proposal. Each element's binding energies are tied to one measured line, so the functionals' agreement on their size shows little, and it's their changes between members that test them. The runs have a frozen core, and on our test molecules r²SCAN's 2p shifts of Al, Si, P and S were on average 6 to 7% larger than all-electron PySCF's, by up to 0.6 eV, and some metals' were off by as large a share or more. A small shift whose initial- and final-state parts nearly cancel can be off by a larger one. A member with unlike atoms of an element gives the sort that its note names. Unless the quantity names an element, that atom can be of another element from one member to the next, as the one that binds comes first. Outside metals each face has its own zero, its vacuum level, so a change of binding energy between faces includes that of their potentials, and spectra wouldn't show it as it stands. Members can differ in their site and coverage, and their own records have the known errors."], "members": [{"member": "WOCl4", "note": "1s of O in WOCl4, bonded to W, and to Si of the surface; its own record has a doubt; its sort is unchecked against measurements", "r²SCAN": 530.86, "RPBE": 530.85, "PBEsol": 531.0}, {"member": "W(CO)6", "note": "1s of O in W(CO)6, bonded to C, and to Si of the surface; the mean of 1 at 530.93 and 1 at 532.11 in r²SCAN; its own record has a doubt; its sort is unchecked against measurements", "r²SCAN": 531.52, "RPBE": 531.51, "PBEsol": 531.66}], "agreement": {"margin": 0.1, "all methods": {"on_each_member's_sign": {"agree": 2, "disagree": 0}, "on_each_pair's_order": {"agree": 1, "disagree": 0}}, "RPBE against r²SCAN": {"on_each_member's_sign": {"agree": 2, "disagree": 0}, "on_each_pair's_order": {"agree": 1, "disagree": 0}, "mean_difference": -0.01, "mean_absolute_difference_as_percent_of_the_mean_size": 0.0, "mean_absolute_difference_in_changes_between_members_as_percent_of_their_mean_size": 0.0}, "PBEsol against r²SCAN": {"on_each_member's_sign": {"agree": 2, "disagree": 0}, "on_each_pair's_order": {"agree": 1, "disagree": 0}, "mean_difference": 0.14, "mean_absolute_difference_as_percent_of_the_mean_size": 0.0, "mean_absolute_difference_in_changes_between_members_as_percent_of_their_mean_size": 0.0}}}, {"quantity": "shift from the substrate's own line, of a surface atom that the species has changed, in eV", "methods_and_checks": ["Plane-wave PAW DFT in VASP 6.6.1, as the difference of total energies with and without a core hole, corrected on a surface for the hole's periodic images. Each functional takes the same structure, which r²SCAN+rVV10 in our DFT code relaxed, mostly from a learned potential's proposal. Each element's binding energies are tied to one measured line, so the functionals' agreement on their size shows little, and it's their changes between members that test them. The runs have a frozen core, and on our test molecules r²SCAN's 2p shifts of Al, Si, P and S were on average 6 to 7% larger than all-electron PySCF's, by up to 0.6 eV, and some metals' were off by as large a share or more. A small shift whose initial- and final-state parts nearly cancel can be off by a larger one. A member with unlike atoms of an element gives the sort that its note names. Unless the quantity names an element, that atom can be of another element from one member to the next, as the one that binds comes first. Outside metals each face has its own zero, its vacuum level, so a change of binding energy between faces includes that of their potentials, and spectra wouldn't show it as it stands. Members can differ in their site and coverage, and their own records have the known errors."], "members": [{"member": "WOCl4", "note": "2p3/2 of surface Si bonded to 3 Co and 2 Si, and to Cl of the species; its own record has a doubt; its sort is unchecked against measurements", "r²SCAN": -0.02, "RPBE": -0.04, "PBEsol": -0.01}, {"member": "WCl5", "note": "2p3/2 of surface Si bonded to 3 Co and 3 Si, and to Cl of the species; its sort is unchecked against measurements", "r²SCAN": 0.36, "RPBE": 0.31, "PBEsol": 0.31}, {"member": "W(CO)6", "note": "2p3/2 of surface Si bonded to 3 Co and 2 Si, and to O of the species; its own record has a doubt; its sort is unchecked against measurements", "r²SCAN": 0.26, "RPBE": 0.21, "PBEsol": 0.23}], "agreement": {"margin": 0.1, "all methods": {"on_each_member's_sign": {"agree": 2, "disagree": 0, "too_close_to_tell": 1}, "on_each_pair's_order": {"agree": 2, "disagree": 0, "too_close_to_tell": 1}}, "RPBE against r²SCAN": {"on_each_member's_sign": {"agree": 2, "disagree": 0, "too_close_to_tell": 1}, "on_each_pair's_order": {"agree": 2, "disagree": 0, "too_close_to_tell": 1}, "mean_difference": -0.04, "mean_absolute_difference_as_percent_of_the_mean_size": 18.8, "mean_absolute_difference_in_changes_between_members_as_percent_of_their_mean_size": 7.9}, "PBEsol against r²SCAN": {"on_each_member's_sign": {"agree": 2, "disagree": 0, "too_close_to_tell": 1}, "on_each_pair's_order": {"agree": 2, "disagree": 0, "too_close_to_tell": 1}, "mean_difference": -0.0233, "mean_absolute_difference_as_percent_of_the_mean_size": 14.1, "mean_absolute_difference_in_changes_between_members_as_percent_of_their_mean_size": 15.8}}}]}